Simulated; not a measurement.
{"formula": "AuPbSb", "space_group": "P6_3mc", "property": "relaxed structure and formation energy", "method": {"name": "r²SCAN+rVV10", "program": "dft"}, "notes": ["A learned potential took the relaxation's first steps, and DFT finished it. No distortion of lower symmetry was looked for, except any that an order of spins or orbitals brings, so the crystal may be unstable against one.", "The values with spin–orbit coupling rest on a further run, with no atom moved. All the others leave it out. In our tests on four compounds of Pb, formation energies lay 0.12 eV per atom below measured enthalpies on average without the coupling, and 0.03 below with it.", "The hull is built from a list of measured and predicted phases of these elements, in the same method. Most of those were relaxed by a learned potential and then loosely by DFT, which in a few left the potential's cell as it was.", "In our tests the cohesive energies of 22 transition metals missed by 0.4 eV per atom on average, and a compound carries its elements' errors in proportion.", "Without spin–orbit coupling, which lowers free atoms of Tl, Pb, Bi and Po, the cohesive energy is too high.", "The states at the Fermi level are averaged over about 0.1 eV.", "The formation energy is relative to fcc Au, fcc Pb and rhombohedral Sb.", "Our list of phases has no other structure of this formula, so none was compared."], "values": {"formation_energy_eV_per_atom": -0.066, "energy_above_hull_meV_per_atom": 0, "cohesive_energy_eV_per_atom": 3.3, "band_gap_eV": 0.0, "states_at_fermi_level_per_eV_per_atom": 0.22, "unenhanced_sommerfeld_coefficient_mJ_per_K2_per_mol_of_atoms": 0.52, "density_g_per_cm3": 10.82, "volume_Å3_per_atom": 26.9, "magnetic_order": "none", "formation_energy_with_spin_orbit_eV_per_atom": -0.031, "band_gap_with_spin_orbit_eV": 0.0, "states_at_fermi_level_with_spin_orbit_per_eV_per_atom": 0.26, "dimensions_of_bonding": 3, "is_polar": true, "nearest_neighbours_Å": {"Au–Sb": 2.73, "Au–Pb": 3.05}, "neighbours": {"Au": "3 Sb at 2.73 Å and 3 Pb at 3.05 Å", "Pb": "3 Au at 3.05 Å and 6 Sb (3 at 3.45 and 3 at 3.46 Å)", "Sb": "3 Au at 2.73 Å and 6 Pb (3 at 3.45 and 3 at 3.46 Å)"}, "lowest_mixture_of_other_formulas": [{"formula": "AuPb2", "space_group": "I4/mcm", "share_of_atoms": 0.5, "formation_energy_eV_per_atom": -0.074, "structure_is_from": "the Materials Project"}, {"formula": "AuSb2", "space_group": "Pa-3", "share_of_atoms": 0.5, "formation_energy_eV_per_atom": -0.055, "structure_is_from": "the Materials Project"}], "energy_above_that_mixture_meV_per_atom": -2}, "structure": {"cell": {"a": 4.584, "c": 8.87}, "sites": [["Au", "2b", "1/3", "2/3", 0], ["Pb", "2a", 0, 0, 0.1712], ["Sb", "2b", "1/3", "2/3", 0.4225]], "relaxed_in": "r²SCAN+rVV10", "before_relaxation": {"source": "a calculated one, made by putting other elements into a structure from the Materials Project or the Crystallography Open Database and relaxing it with the learned potential PET-OMat", "space_group": "P6_3mc", "cell": {"a": 4.609, "c": 9.224}, "sites": [["Au", "2b", "1/3", "2/3", 0], ["Pb", "2a", 0, 0, 0.168], ["Sb", "2b", "1/3", "2/3", 0.4189]]}}, "notes_on_the_results": {"notes": ["The relaxed crystal is itself among the listed phases, one from OQMD.", "No lower state came from starting with parallel spins.", "Its electrons could fill whole bands, but these overlap the next by at least 1.28 eV."], "on_the_method": {"known_error": "On compounds with a large volume per atom in our tests, it missed measured formation enthalpies by 0.06 eV per atom and volumes by 1.7% on average. Its competing phases and elements may have used any of our builds. Put on one zero, their energies agreed within 0.13 meV per atom in nine of ten, but about one magnetic run in fifty ended in another state."}}, "run_times": {"relaxation_and_ground_state": ["r²SCAN+rVV10 single point, 4 runs (6 atoms): from 10 s (75 k-points, spin-polarised) to 18 s (256 k-points, spin-polarised, light settings) on 4 vCPUs (Intel Xeon), summing to 55 s.", "r²SCAN+rVV10 relaxation (6 atoms, 256 k-points, 9 steps): 88 s on 4 vCPUs (Intel Xeon).", "r²SCAN+rVV10 relaxation (6 atoms, 726 k-points, 6 steps): 16 s on 16 vCPUs (Intel Xeon).", "r²SCAN+rVV10 single point with band energies (6 atoms, 405 k-points, bands at 128 k-points): 13 s on 16 vCPUs (Intel Xeon).", "r²SCAN+rVV10 single point with density of states (6 atoms, 196 k-points, 1,568-point k-mesh for the density of states): 25 s on 4 vCPUs (Intel Xeon).", "r²SCAN+rVV10+SOC single point with density of states (6 atoms, 196 k-points, 1,568-point k-mesh for the density of states): 30 s on 16 vCPUs (Intel Xeon).", "Together these used 27 vCPU-minutes."]}}